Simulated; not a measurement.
{"material": "amorphous Si₇₈Al₂₂ oxynitride with 33% N", "family": "silicate glasses and oxynitrides", "design": {"base": "Si", "second": "Al", "second_percent": 22, "third": null, "third_percent": 0, "fourth": null, "fourth_percent": 0, "nitrogen": 33}, "nominal_atomic_percent": {"Al": 8.39, "N": 20.42, "O": 41.45, "Si": 29.74}, "method": "One cell of this glass, which learned potentials quenched from the melt and DFT then relaxed. One cell's values scatter about the glass's. Springs kept the hot anions from pairing. So fast a quench leaves more disorder than a real glass has, and the composition may really crystallise or unmix. VASP then calculated the cells in r²SCAN+rVV10 at one k-point, without spin. A cell counts as relaxed if no force is over 0.15 eV/Å. A learned potential proposes how the ions follow a strain or a field, and directions in which it slides are pinned. That can leave one cell's modulus a fifth too high. The moduli are Voigt's averages, an upper bound. Neighbours are counted within 1.32 times the cation's usual distance to its three nearest anions, and their means are over the cations. The mean bond length averages each kind of bond's median. The formation energy is from the elements' crystals and molecules, whose runs had their own cutoff and k-meshes, with no correction. The electrons' responses are plain r²SCAN's. The spectrum is of independent electrons on a finer mesh, with the empty bands raised by HSE06's shift. Tauc's line is fitted where α is 30,000 to 200,000 per cm, and no gap is given where it ends well below the cells' lowest transitions. The index is at 633 nm, from ε∞ in a finite field, with that spectrum's dispersion.", "check_against_measurements": {"summary": "Against measurements on dense films and bulk glasses of oxides and oxynitrides, this method's mean error, and its root-mean-square error in a change, were: density 1% low and 5% (45 cases); Young's modulus 18% low and 21% (29 cases); index 1% high and 3% (34 cases); dielectric constant κ 3% low and 37% (76 cases); Tauc gap 13% low and 23% (31 cases, and 1 with no value). Over amorphous materials of all sorts, they were 1% high and 2% for 50 bond lengths, and 1% high and 13% for 53 coordination numbers. No formation energy or thermal conductivity was compared.", "properties": {"density": {"bar": "met", "least_change_taken_as_resolved": "12%"}, "Young's modulus": {"bar": "missed, with an error in a change of 21% (23% among films), against a bar of 11% and 64% for predicting no change", "least_change_taken_as_resolved": "26%"}, "refractive index": {"bar": "missed, with an error in a change of 4.1% among films, against a bar of 3.5% and 19% for predicting no change", "least_change_taken_as_resolved": "7%"}, "dielectric constant κ": {"bar": "missed, with an error in a change of 37% (45% among films), against a bar of 15% and 90% for predicting no change", "least_change_taken_as_resolved": "57%"}, "Tauc gap": {"bar": "missed, with an error in a change of 23%, against a bar of 9% and 39% for predicting no change", "least_change_taken_as_resolved": "26%"}, "mean bond length": {"bar": "missed, with an error in a change of 2.7% among films, against a bar of 2% and 22% for predicting no change", "least_change_taken_as_resolved": "4%"}, "mean coordination number": {"bar": "missed, with an error in a change of 13% (15% among films), against a bar of 10% and 69% for predicting no change", "least_change_taken_as_resolved": "17%"}}}, "atoms_in_the_cell": {"Al": 8, "N": 20, "O": 40, "Si": 29}, "density_g_per_cm3": 2.593, "youngs_modulus_gpa": 96.564, "mean_coordination": 4.0, "mean_bond_length_angstrom": 1.696, "formation_energy_ev_per_atom": -2.277, "static_dielectric_constant": 5.651, "refractive_index": 1.668, "tauc_gap_ev": 5.907, "bulk_modulus_gpa": 50.107, "shear_modulus_gpa": 40.959, "electronic_dielectric_constant": 2.736, "hse06_gap_between_levels_at_gamma_ev": 5.242, "failures": [], "structure_from_the_learned_potential": {"cubic_cell_side_angstrom": 10.804, "positions_angstrom": {"Al": [[9.928, 0.783, 3.703], [7.475, 7.418, 5.541], [5.493, 1.192, 2.265], [8.528, 8.534, 1.002], [2.454, 4.555, 7.345], [4.106, 3.313, 9.087], [2.249, 1.871, 5.721], [6.146, 6.963, 7.655]], "N": [[8.726, 6.69, 0.24], [7.732, 0.476, 6.462], [4.432, 8.67, 1.429], [0.568, 9.436, 9.33], [7.359, 9.37, 2.118], [2.066, 8.754, 0.796], [9.033, 10.019, 4.359], [6.762, 5.91, 6.29], [0.021, 4.23, 0.874], [8.459, 2.08, 3.951], [5.363, 0.047, 0.619], [7.135, 6.359, 9.04], [6.366, 0.456, 3.894], [10.141, 9.559, 6.646], [6.441, 2.961, 5.803], [9.842, 5.177, 9.249], [10.786, 3.833, 3.716], [1.728, 3.601, 5.997], [3.352, 10.41, 9.835], [2.301, 4.313, 3.158]], "O": [[4.461, 4.343, 10.369], [3.929, 1.792, 6.196], [6.661, 8.503, 4.5], [4.256, 2.239, 2.887], [4.866, 1.833, 9.275], [0.492, 6.882, 0.027], [9.584, 7.662, 8.392], [2.265, 3.322, 8.764], [8.607, 10.048, 8.701], [0.343, 0.136, 2.697], [4.814, 4.644, 2.276], [9.409, 1.936, 1.563], [10.087, 9.112, 0.797], [2.115, 1.206, 4.184], [2.51, 9.054, 7.6], [4.273, 4.104, 4.812], [4.543, 7.436, 7.896], [7.065, 8.528, 7.119], [3.265, 6.223, 0.845], [9.164, 7.384, 5.154], [3.079, 7.656, 5.606], [2.264, 6.233, 7.662], [8.047, 3.822, 7.747], [1.341, 2.27, 1.804], [10.403, 1.164, 5.429], [8.343, 4.162, 2.642], [2.598, 7.343, 3.102], [2.938, 0.223, 1.834], [5.984, 10.418, 8.65], [5.921, 6.169, 0.783], [8.997, 2.861, 10.074], [8.764, 4.444, 5.392], [10.571, 2.827, 8.004], [0.721, 8.524, 4.517], [6.869, 8.434, 10.752], [6.698, 2.259, 1.58], [1.148, 6.029, 4.941], [4.293, 4.055, 7.428], [0.546, 1.815, 10.253], [1.646, 0.83, 7.999]], "Si": [[1.904, 7.402, 4.537], [3.919, 3.755, 3.259], [3.367, 9.923, 0.714], [1.326, 4.455, 4.616], [4.748, 3.167, 6.048], [7.259, 10.079, 7.718], [1.742, 0.907, 2.661], [10.266, 5.646, 0.073], [9.323, 3.648, 8.688], [0.592, 8.552, 0.053], [3.073, 7.634, 1.6], [7.084, 1.491, 5.083], [8.046, 2.589, 2.267], [10.043, 8.704, 5.112], [7.004, 6.762, 10.644], [7.29, 9.781, 3.771], [0.949, 3.762, 2.288], [3.099, 7.566, 7.235], [4.571, 5.275, 0.83], [9.989, 9.227, 8.302], [7.418, 4.365, 6.319], [5.963, 9.309, 1.123], [2.059, 10.113, 8.72], [10.229, 2.635, 0.324], [9.157, 3.755, 4.028], [4.957, 0.321, 9.735], [1.054, 2.178, 8.756], [9.334, 0.085, 5.969], [8.806, 6.5, 9.128]]}}, "structure_relaxed_by_dft": {"cubic_cell_side_angstrom": 10.77, "positions_angstrom": {"Al": [[9.896, 0.798, 3.659], [7.44, 7.393, 5.51], [5.444, 1.187, 2.265], [8.506, 8.505, 0.969], [2.426, 4.553, 7.339], [4.08, 3.305, 9.078], [2.199, 1.811, 5.781], [6.125, 6.945, 7.627]], "N": [[8.713, 6.666, 0.238], [7.705, 0.471, 6.435], [4.432, 8.634, 1.421], [0.58, 9.422, 9.287], [7.352, 9.348, 2.09], [2.077, 8.747, 0.79], [8.998, 9.998, 4.337], [6.713, 5.896, 6.254], [0.033, 4.207, 0.867], [8.403, 2.076, 3.936], [5.325, 0.044, 0.604], [7.127, 6.32, 8.994], [6.321, 0.449, 3.876], [10.121, 9.543, 6.611], [6.402, 2.947, 5.793], [9.832, 5.149, 9.213], [10.739, 3.818, 3.703], [1.699, 3.567, 6.014], [3.336, 10.4, 9.791], [2.29, 4.303, 3.178]], "O": [[4.446, 4.269, 10.404], [3.9, 1.779, 6.219], [6.631, 8.474, 4.464], [4.249, 2.269, 2.894], [4.868, 1.833, 9.201], [0.512, 6.868, 0.029], [9.578, 7.634, 8.344], [2.244, 3.318, 8.763], [8.587, 10.018, 8.674], [0.36, 0.126, 2.688], [4.815, 4.692, 2.326], [9.386, 1.907, 1.578], [10.058, 9.096, 0.78], [2.114, 1.193, 4.21], [2.508, 9.048, 7.536], [4.256, 4.12, 4.839], [4.53, 7.429, 7.894], [7.053, 8.492, 7.083], [3.258, 6.205, 0.816], [9.134, 7.36, 5.132], [3.089, 7.608, 5.581], [2.24, 6.232, 7.661], [7.998, 3.814, 7.734], [1.355, 2.258, 1.803], [10.373, 1.187, 5.396], [8.307, 4.152, 2.614], [2.583, 7.292, 3.079], [2.975, 0.227, 1.863], [5.96, 10.364, 8.613], [5.914, 6.15, 0.764], [8.964, 2.84, 10.061], [8.721, 4.425, 5.376], [10.505, 2.788, 7.974], [0.73, 8.496, 4.492], [6.862, 8.407, 10.695], [6.662, 2.232, 1.555], [1.129, 6.004, 4.942], [4.268, 4.061, 7.436], [0.549, 1.775, 10.213], [1.643, 0.844, 7.911]], "Si": [[1.902, 7.363, 4.518], [3.909, 3.78, 3.284], [3.39, 9.91, 0.711], [1.304, 4.422, 4.632], [4.715, 3.156, 6.061], [7.241, 10.047, 7.683], [1.76, 0.901, 2.681], [10.251, 5.63, 0.069], [9.277, 3.629, 8.668], [0.607, 8.539, 0.049], [3.069, 7.612, 1.585], [7.036, 1.482, 5.068], [8.004, 2.572, 2.251], [10.014, 8.682, 5.082], [7.002, 6.73, 10.593], [7.26, 9.753, 3.741], [0.958, 3.752, 2.287], [3.091, 7.549, 7.213], [4.566, 5.259, 0.854], [9.969, 9.205, 8.264], [7.372, 4.354, 6.301], [5.955, 9.274, 1.104], [2.061, 10.092, 8.671], [10.21, 2.607, 0.334], [9.112, 3.742, 4.01], [4.944, 0.328, 9.68], [1.04, 2.172, 8.719], [9.308, 0.102, 5.937], [8.796, 6.467, 9.067]]}}, "run_times": ["melt and quench on the learned potential PET-MAD-S 1.6 (with VASP's single points, to correct its pressure), 6 runs (97 to 102 atoms): 6,674 to 8,398 s each on 4 vCPUs (AMD EPYC).", "r²SCAN+rVV10 relaxation in VASP, 6 runs (97 to 102 atoms): 180 to 763 s each on 16 vCPUs (AMD EPYC, Intel Xeon).", "r²SCAN response to a field in VASP, 4 runs (97 to 102 atoms): 345 to 1,116 s each on 16 vCPUs (AMD EPYC, Intel Xeon).", "r²SCAN+rVV10 force constants in VASP, 4 runs (97 to 102 atoms): 341 to 834 s each on 16 vCPUs (AMD EPYC, Intel Xeon).", "r²SCAN+rVV10 elastic constants in VASP, 6 runs (97 to 102 atoms): 628 to 1,330 s each on 16 vCPUs (AMD EPYC, Intel Xeon).", "HSE06 levels in VASP, 4 runs (97 to 102 atoms): 72 to 111 s each on 16 vCPUs (AMD EPYC, Intel Xeon).", "r²SCAN optical spectrum in VASP, 4 runs (97 to 102 atoms): 304 to 454 s each on 16 vCPUs (AMD EPYC, Intel Xeon)."]}